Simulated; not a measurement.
{"formula": "CrRh4Pt4", "space_group": "I4/mmm", "property": "orbital make-up of the electronic states", "method": {"name": "r²SCAN, with Löwdin's projections of the states", "program": "our DFT code", "known_error": "In our tests on 61 crystals, our DFT code and VASP agreed within 0.05 eV on a centre and 1 point on a share nine times in ten, but another choice of orbitals often changes a share by 10 to 60% of itself, and typically moves a centre by 0.1 eV, or by 0.3 for an early metal's d and 0.7 for a metal's p."}, "notes": ["Our DFT code projects the states on free atoms' orbitals, made orthogonal by Löwdin's method, and our own script averages over energy, so counts and shares are approximate.", "A shell's centre is the mean energy of the middle 80% of its filled states, over all its element's atoms, and its marks are the means around their 10% and 90% points. Its count includes its share of the bonds, so a formally empty shell has one too.", "Energies are from the Fermi level, and states are counted down to −12 eV, or −17 for Cr 3d. A shell may have gaps between its marks, so its centre is a mean and needn't be a level. Weight in a distant band can pull a mark far out, and the centre too.", "Densities of states are of both spins, and are converged to about 5%, except beside narrow peaks and in dips. Those at the Fermi level are averaged over about 0.1 eV, so beside a steep edge they take in its tail.", "The rest of the states lies in shells that aren't named, such as most elements' outer s, or in no orbital, as between the atoms. Most metals' empty p shells aren't projected on, so their neighbours' counts and shares take in part of that weight.", "These states are calculated without spin–orbit coupling, which would split Pt 5d.", "The remaining notes are on the crystal's structure and ground state.", "r²SCAN puts the magnetic metals Cr, Fe and Co too low in energy beside many of their compounds, so one that has been made can seem unstable, most of all where that element is among its competing phases.", "r²SCAN can give a metal moments that are too large, or that the real one lacks, and can choose the wrong order."], "structure": {"cell": {"a": 8.18, "c": 3.852}, "sites": [["Cr", "2a", 0, 0, 0], ["Rh", "8h", 0.3381, 0.3381, 0], ["Pt", "8i", 0.3255, 0, 0]], "relaxed_in": "r²SCAN", "starting_structure": "a calculated one, made by putting other elements into a structure from the Materials Project or the Crystallography Open Database and relaxing it with the learned potential PET-OMat"}, "values": {"filled_shells": {"Cr 3d": {"electrons_per_atom": 4.9, "centre_eV": -2.47, "lower_mark_eV": -5.1, "upper_mark_eV": -0.5}, "Rh 4d": {"electrons_per_atom": 8.2, "centre_eV": -3.0, "lower_mark_eV": -5.7, "upper_mark_eV": -0.7}, "Pt 5d": {"electrons_per_atom": 8.9, "centre_eV": -3.79, "lower_mark_eV": -6.1, "upper_mark_eV": -1.1}}, "states_at_the_fermi_level_per_eV_per_atom": 1.06, "mean_states_per_eV_per_atom_in_ranges_from_the_fermi_level": {"−1.5 to 0 eV": 1.14, "−0.3 to 0 eV": 0.92, "0 to 0.3 eV": 1.24, "0 to 1.5 eV": 0.79}, "shares_at_the_fermi_level_percent": {"Rh 4d": 54, "Pt 5d": 30, "Cr 3d": 10, "the rest": 6}, "states_at_the_fermi_level_per_eV_per_atom_of_its_element": {"Cr 3d": 0.93, "Rh 4d": 1.29, "Pt 5d": 0.72}}, "ground_state": {"method": "r²SCAN", "program": "our DFT code", "energy_above_hull_meV_per_atom": 4, "magnetic_order": "ferrimagnetic"}, "notes_on_the_results": {"notes": ["Within 1.5 eV of the Fermi level the density of states, per eV and atom and averaged over about 0.1 eV, is highest (1.40) at the lower end of that range. Within 1.5 eV of the Fermi level it is lowest (0.27) at +1.20 eV."]}, "run_times": {"this_property": ["Our DFT code, r²SCAN single point with density of states, 2 runs (9 atoms, 19×19×19 k-mesh for the density of states, spin-polarised): 89 s (10×10×10 k-mesh) and 2.5 min (15×15×15 k-mesh) on 16 vCPUs (AMD EPYC)."]}}